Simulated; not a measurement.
{"formula": "V4SiTe4S4", "space_group": "F-43m", "property": "a calculation that gave no result", "of": {"calculation": "the electrons' response", "settings": {"functional": "hse06"}}, "method": {"name": "the electrons' response in HSE06, for the crystal as relaxed in r²SCAN", "program": "dft"}, "notes": ["The remaining notes are on the crystal's structure and ground state.", "r²SCAN can choose the wrong magnetic order, or give one to a crystal that really has none."], "caution": "The crystal's structure or ground state is in some doubt; see the notes after the results.", "structure": {"cell": {"a": 10.699}, "sites": [["V", "16e", 0.4022, 0.4022, 0.4022], ["Si", "4a", 0, 0, 0], ["Te", "16e", 0.1349, 0.1349, 0.1349], ["S", "16e", 0.6168, 0.6168, 0.6168]], "relaxed_in": "r²SCAN", "starting_structure": "a calculated one, made by putting other elements into a structure from the Materials Project or the Crystallography Open Database and relaxing it with the learned potential PET-OMat"}, "ground_state": {"method": "r²SCAN", "program": "dft", "energy_above_hull_meV_per_atom": 69, "magnetic_order": "antiferromagnetic", "kind_of_order_is_decided_in_this_method": false}, "notes_on_the_results": {"notes": ["The electrons, or their response, did not reach self-consistency.", "The remaining notes are on the crystal's structure and ground state.", "The magnetic order is undecided, since the states that were compared may fill their orbitals differently.", "In its magnetic order, a distortion strains the crystal by up to 1.0% and shifts atoms by up to 0.02 Å, which is averaged out in the structure that is given.", "Without a U, the gap in r²SCAN of a compound with moments on an open d shell can be several times too narrow."]}, "run_times": {"this_calculation": ["HSE06 single point (26 atoms, 18 k-points, spin-polarised): 64 s on 16 vCPUs (AMD EPYC).", "HSE06 DFPT permittivity and Born charges with their ground state, stopped by an error, 2 runs (26 atoms, 18 k-points, spin-polarised): 18 to 22 min each on 32 vCPUs (Intel Xeon).", "Together these used 22 vCPU-hours."]}}